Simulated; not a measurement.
{"formula": "Zn2V2O7", "space_group": "C2/c", "property": "Seebeck coefficient against doping and temperature", "of": {"carriers": "electrons"}, "method": {"name": "Boltzmann equation at a constant relaxation time, on HSE06's bands with spin–orbit coupling, as our own script fitted them to its levels and r²SCAN's", "program": "The DFT code and BoltzTraP2 26.3.1", "known_error": "In our only tests with gaps over 1 eV in r²SCAN, on three oxides and TiCoSb, whose gaps reach 2.2 eV, it fell short of all 14 measured coefficients, typically by a third. Our checks add no k-points between the lines that a note describes, so a value can occasionally be off by several times what they show, above all where many bands cross near an edge, as in a supercell."}, "notes": ["Each mass is that of one parabolic band with as many electrons and the same conductivity or Seebeck coefficient.", "The values without an axis are for grains of all orientations side by side. In so low a symmetry the axes are the conductivity's principal ones, which are found anew at each doping and temperature.", "While one sign of carrier conducts, the coefficient depends on how the relaxation time changes with energy, and not on its length. The second set of values has scattering in proportion to the density of states, which in doped crystals missed measurements by more, nearly always falling short, and sometimes had the wrong sign.", "The highest power factor is sought among the dopings of 10¹⁷ to 10²¹ per cm³ that give the coefficient the carriers' own sign, and leave the Fermi level within 0.5 eV of the gap.", "Doping only moves the Fermi level in the static crystal's bands, which is crude at 10²¹ per cm³. Phonon drag and polarons are left out, and whether the crystal can be so doped or so heated isn't calculated.", "The remaining notes are on the crystal's structure and ground state.", "In our tests on thirteen oxides of pentavalent V, the gap in r²SCAN was from 13% narrower than the measured one to 30% wider, and more often wider."], "values": {"net_doping_per_cm3": [1e+18, 1e+19, 1e+20, 1e+21], "seebeck_coefficient_microvolt_per_K": {"300 K": [-699, -500, -302, -111], "600 K": [-753, -555, -356, -158], "900 K": [-782, -583, -385, -185]}, "seebeck_coefficient_with_scattering_by_density_of_states_microvolt_per_K": {"300 K": [-686, -488, -289, -97], "600 K": [-737, -538, -340, -140], "900 K": [-763, -565, -366, -165]}, "seebeck_coefficient_by_axis_microvolt_per_K": {"best conducting": {"300 K": [-696, -498, -299, -108], "600 K": [-752, -554, -356, -160], "900 K": [-783, -584, -386, -186]}, "second": {"300 K": [-701, -502, -304, -112], "600 K": [-750, -552, -353, -149], "900 K": [-773, -575, -376, -175]}, "third": {"300 K": [-708, -510, -313, -131], "600 K": [-784, -586, -388, -194], "900 K": [-820, -622, -424, -226]}}, "conductivity_over_relaxation_time_1e18_per_ohm_m_s": {"300 K": [0.01, 0.1, 1.0, 9.3], "600 K": [0.0086, 0.086, 0.85, 7.8], "900 K": [0.007, 0.07, 0.69, 6.4]}, "conductivity_over_relaxation_time_by_axis_1e18_per_ohm_m_s": {"best conducting": {"300 K": [0.015, 0.15, 1.5, 14], "600 K": [0.013, 0.13, 1.3, 12], "900 K": [0.01, 0.1, 1.0, 9.5]}, "second": {"300 K": [0.013, 0.13, 1.3, 12], "600 K": [0.011, 0.11, 1.1, 10], "900 K": [0.009, 0.09, 0.89, 8.0]}, "third": {"300 K": [0.0017, 0.017, 0.17, 1.6], "600 K": [0.0017, 0.017, 0.17, 1.7], "900 K": [0.0016, 0.016, 0.16, 1.6]}}, "fermi_level_above_the_conduction_band_bottom_eV": {"300 K": [-0.16, -0.1, -0.04, 0.05], "600 K": [-0.36, -0.24, -0.12, 0.02], "900 K": [-0.57, -0.4, -0.22, -0.02]}, "conductivity_mass_in_electron_masses": {"300 K": [2.8, 2.8, 2.8, 3.0], "600 K": [3.3, 3.3, 3.3, 3.6], "900 K": [4.0, 4.0, 4.1, 4.4]}, "seebeck_mass_in_electron_masses": {"300 K": [4.9, 4.9, 4.8, 4.1], "600 K": [3.7, 3.7, 3.7, 3.3], "900 K": [3.1, 3.1, 3.1, 2.8]}, "highest_power_factor_over_relaxation_time_1e10_W_per_m_K2_s": {"300 K": 13, "600 K": 20, "900 K": 22}, "doping_at_that_power_factor_per_cm3": {"300 K": 5e+20, "600 K": 7e+20, "900 K": 9e+20}, "seebeck_coefficient_at_that_power_factor_microvolt_per_K": {"300 K": -172, "600 K": -184, "900 K": -192}, "gap_of_these_bands_eV": 4.04}, "structure": {"cell": {"a": 7.47, "b": 8.262, "c": 10.1, "beta": 111.62}, "sites": [["Zn", "8f", 0.1773, 0.0744, 0.4791], ["V", "8f", 0.2436, 0.255, 0.7936], ["O", "4e", 0, 0.6879, 0.25], ["O", "8f", 0.1108, 0.096, 0.105], ["O", "8f", 0.2156, 0.2703, 0.3618], ["O", "8f", 0.2169, 0.4163, 0.1143]], "relaxed_in": "r²SCAN", "starting_structure": "a calculated one from the Materials Project"}, "ground_state": {"method": "r²SCAN", "program": "dft", "energy_above_hull_meV_per_atom": 0, "magnetic_order": "none"}, "notes_on_the_results": {"notes": ["The bands are r²SCAN's, corrected by a fit to HSE06's own levels at 36 k-points. Near the edges the fit misses a point that is left out of it by about 5 meV, on average.", "The bands have a gap of 4.04 eV, against a gap of 2.80 eV in r²SCAN with spin–orbit coupling.", "Within 0.3 eV of their bottom, the conduction bands have minima at the zone-boundary point k = (0.5, 0.5, 0) (one valley) and at the zone-boundary point k = (0.5, 0.5, −0.5) (2 valleys, 0.19 eV higher). Here k is in the reciprocal axes of the conventional cell. Valleys with a barrier of under 15 meV between them count as one. Where two bands cross, the interpolation can make the crossing look like a valley.", "The sums count the calculated bands' states within 1.2 eV of the band edges, with BoltzTraP2's limit on the Fermi function's argument (fd._FD_XMAX) set to 60. For the second set, our script finds the mean squared velocity at each energy in bins of 0.005 meV, on up to eight randomly shifted k-meshes.", "BoltzTraP2 interpolated the bands from 632 k-points that symmetry leaves distinct, and misses further points near the edges by about 1 meV. The crystal's lattice planes lie up to 9.4 Å apart, so each k-point near a band edge was put on a line of 12 across the zone, at right angles to those planes. As a check, the sums were repeated with lines of half as many, and with a Fourier series that is smoother from one line to the next, each time with other random shifts. That changes the given tables of Seebeck coefficients and conductivities by 1% or less, with a coefficient's size taken as at least 86 μV/K and at most 500."]}, "run_times": {"this_property": ["r²SCAN+SOC single point with band energies, 11 runs (22 atoms, 30 k-points): from 15 s (bands at 6 k-points) to 2.1 min (bands at 78 k-points) on 16 vCPUs, summing to 11 min.", "Gaussian-process model of a hybrid's correction to the bands, 3 runs: 3 s each on 4 vCPUs (AMD EPYC), summing to 9 s.", "HSE06+SOC single point with band energies, 3 runs (22 atoms, 12 k-points, light settings): from 91 s (bands at 9 k-points) to 2.0 min (bands at 12 k-points) on 32 vCPUs (AMD EPYC), summing to 5.2 min.", "BoltzTraP2, band interpolation and Boltzmann transport, 3 runs (22 atoms, 18 bands): from 23 s to 28 s (both of those: 632 irreducible k-points) on 4 vCPUs (AMD EPYC), summing to 77 s.", "BoltzTraP2, band interpolation and search for valleys (22 atoms, 18 bands, 246 irreducible k-points): 2 s on 4 vCPUs (AMD EPYC).", "Together these used 5.8 vCPU-hours."]}}